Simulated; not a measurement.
{"formula": "FeGa3", "space_group": "P4_2/mnm", "property": "sound speeds, the Debye temperature, and rough estimates of the thermal conductivity", "method": {"name": "Christoffel's equation for sound, starting from the crystal as relaxed in OFR2", "program": "VASP 6.6.1", "run_in": "OFR2", "by_quantity": ["Debye temperature, longitudinal speed of sound, transverse speed of sound: OFR2, from the elastic constants"], "in_general": "The elastic constants, from strained cells in the ground state's own method, give the speeds and the Debye temperature. Cahill's model gives the conductivity of a glass, and Slack's formula a rough one for the crystal, with no scattering calculated and the anharmonicity guessed from Poisson's ratio. In our test on 51 measured crystals, with r²SCAN's elastic constants, Slack's was typically off by a factor of 2.6, either way. The ground state's own program gives the stresses. Our own scripts fit the elastic constants to them, and apply the published formulas."}, "structure": {"cell": {"a": 6.171, "c": 6.479}, "sites": [["Fe", "4f", 0.1567, 0.1567, 0], ["Ga", "4c", 0, 0.5, 0], ["Ga", "8j", 0.3447, 0.3447, 0.2635]], "relaxed_in": "OFR2", "starting_structure": "a measured one from the Crystallography Open Database"}, "values": {"longitudinal_sound_speed_of_a_polycrystal_in_km/s": 5.47, "shear_sound_speed_of_a_polycrystal_in_km/s": 3.2, "Debye_mean_of_the_sound_speeds_in_km/s": 3.53, "highest_sound_speed_in_any_direction_in_km/s": 5.73, "lowest_sound_speed_in_any_direction_in_km/s": 2.67, "acoustic_impedance_of_a_polycrystal_in_MRayl": 39.0, "Debye_temperature_from_the_elastic_constants_in_K": 423, "least_lattice_thermal_conductivity_at_300_K_by_Cahill's_model_in_W/(m_K)": 0.95, "lattice_thermal_conductivity_at_300_K_by_Slack's_formula_in_W/(m_K)": 10.1}, "notes_on_the_results": {"notes": ["Sound, from the elastic constants by VASP's OFR2: in a polycrystal 5.47 km/s lengthwise and 3.20 in shear, from a bulk modulus of 116 GPa, a shear modulus of 73.2 GPa and a density of 7.13 g/cm³. Its acoustic impedance is 39.0 MRayl.", "The three waves' speeds in km/s are 5.46, 3.49 and 3.49 along a; 4.71, 3.49 and 3.49 along c. Over all directions they range from 2.67 to 5.73.", "Debye temperature: 423 K, from a mean speed of 3.53 km/s, which is over the single crystal's directions and weights the slowest waves most.", "Cahill's model gives 0.95 W/(m K) at 300 K for the conductivity that its lattice would have as a glass, which is roughly the least that it could have.", "Slack's formula gives 10 W/(m K) at 300 K, for 16 atoms in the primitive cell and a Grüneisen parameter of 1.45, which is only guessed from Poisson's ratio, 0.24. No scattering of phonons was calculated."]}, "run_times": {"this_calculation": ["The learned potential PET-OMat, finite-difference Hessian to precondition DFT's relaxation, 4 runs (16 atoms): 10 to 11 s each on 4 vCPUs (AMD EPYC), summing to 41 s.", "VASP, OFR2 relaxation in a fixed cell for the elastic constants, 4 runs (16 atoms, 200 k-points, 3 steps): 18 to 45 min each on 32 vCPUs (AMD EPYC), summing to 1.9 h.", "Together these used 60 vCPU-hours."]}}